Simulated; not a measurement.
{"formula": "AlPO4", "space_group": "P6_3mc", "property": "large polarons", "method": {"name": "r²SCAN, by Fröhlich's model and Feynman's solution of it, from the band masses, the Born charges and the vibrations at Γ", "program": "dft", "known_error": "In our tests on six simple semiconductors and halides, the electrons' coupling lay within 20% of the value that follows from measurements in five (listed by Devreese, arXiv:cond-mat/0004497) and was half of it in CuCl (whose measured phonon we took from memory), and holes, edges of d or f bands and compounds of Pb, Bi or Po weren't tested."}, "notes": ["The remaining notes are on the crystal's structure and ground state.", "The gap in r²SCAN is typically 20 to 30% too narrow, by our tests."], "caution": "The crystal's structure or ground state is in some doubt; see the notes after the results.", "structure": {"cell": {"a": 5.299, "c": 8.641}, "sites": [["Al", "2b", "1/3", "2/3", 0], ["P", "2b", "1/3", "2/3", 0.3753], ["O", "2b", "1/3", "2/3", 0.1996], ["O", "6c", 0.4893, 0.5107, 0.4339]], "relaxed_in": "r²SCAN", "starting_structure": "a calculated one from the Materials Project"}, "values": {"electron_frohlich_coupling": null, "electron_polaron_binding_meV": null, "electron_polaron_mass_m_e": null, "hole_frohlich_coupling": null, "hole_polaron_binding_meV": null, "hole_polaron_mass_m_e": null, "mean_longitudinal_polar_phonon_meV": null}, "ground_state": {"method": "r²SCAN", "program": "dft", "energy_above_hull_meV_per_atom": 25, "magnetic_order": "none"}, "notes_on_the_results": {"notes": ["A vibration at Γ is imaginary, at 84i cm⁻¹, so the crystal would distort. That vibration's kinetic energy is 100% O. The model can't be solved with that vibration. ε∞, which doesn't depend on the vibrations, is 1.95.", "The remaining notes are on the crystal's structure and ground state.", "The crystal lies 25 meV per atom above another structure of this formula, a measured one (COD 9010367) in space group P3_121."]}, "run_times": {"this_property": ["r²SCAN DFPT Γ-point phonons, permittivity and Born charges with their ground state (12 atoms, 75 k-points, further k-points of its own for the field's response): 19 s on 16 vCPUs (Intel Xeon).", "r²SCAN single point with band energies, 3 runs (12 atoms, 75 k-points): from 7 s (bands at 5 k-points) to 17 s (bands at 42 k-points) on 4 vCPUs (Intel Xeon), summing to 32 s.", "Together these used 7.2 vCPU-minutes."]}}